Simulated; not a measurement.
{"formula": "CsLaZnTe3", "space_group": "Cmcm", "property": "large polarons", "method": {"name": "r²SCAN+rVV10, by Fröhlich's model and Feynman's solution of it, from the band masses, the Born charges and the vibrations at Γ, with the response to a field in r²SCAN", "program": "dft", "known_error": "In our tests on six simple semiconductors and halides, the electrons' coupling lay within 20% of the value that follows from measurements in five (listed by Devreese, arXiv:cond-mat/0004497) and was half of it in CuCl (whose measured phonon we took from memory), and holes, edges of d or f bands and compounds of Pb, Bi or Po weren't tested."}, "notes": ["Spin–orbit coupling is left out. Where an edge is made of the levels of Te, other than s levels, it can change that carrier's mass severalfold, and the other values change with the mass.", "Masses are in electron masses, at the polar phonons' energy from each band edge, and α is the Fröhlich coupling. The model leaves out short-range forces, which can trap a carrier whatever its α.", "Here k is in the reciprocal vectors of the cell that is given.", "The remaining notes are on the crystal's structure and ground state.", "The gap in r²SCAN+rVV10 is typically 20 to 30% too narrow, by our tests.", "With spin–orbit coupling a gap in r²SCAN+rVV10 is usually too narrow, so it needn't be nearer the real one than the gap without."], "caution": "Some of these results are doubtful; see the notes after them.", "structure": {"cell": {"a": 4.548, "b": 16.606, "c": 12.138}, "sites": [["Cs", "4c", 0, 0.2582, 0.25], ["La", "4a", 0, 0, 0], ["Zn", "4c", 0, 0.5414, 0.25], ["Te", "4c", 0, 0.9426, 0.25], ["Te", "8f", 0, 0.3723, 0.5671]], "relaxed_in": "r²SCAN+rVV10", "starting_structure": "a measured one from the Crystallography Open Database"}, "values": {"electron_frohlich_coupling": null, "electron_polaron_binding_meV": null, "electron_polaron_mass_m_e": null, "hole_frohlich_coupling": 2.06, "hole_polaron_binding_meV": 35, "hole_polaron_mass_m_e": 0.99, "mean_longitudinal_polar_phonon_meV": 17}, "ground_state": {"method": "r²SCAN+rVV10", "program": "dft", "energy_above_hull_meV_per_atom": 0, "magnetic_order": "none"}, "notes_on_the_results": {"notes": ["ε∞ is 5.84 and ε₀ is 11.1, and 1/ε∞ − 1/ε₀, as a mean over directions, is 0.0792. The longitudinal polar modes that screen most lie between 9 and 23 meV.", "Electrons, at Γ: the conductivity mass is 0.40, and α uses ⟨√m⟩² = 0.45. Summed over the polar modes, α is 1.55, and with a mean phonon of 17 meV the length √(ħ/2mω) is 22.7 Å. The polaron is bound by 26.1 meV, and its mass is 0.56. With the band's anisotropy, the coupling is taken to add to the polaron's mass as α = 1.73 would in a round band. By direction and band, the masses run from about 0.24 to 1.1 or more, so one mass stands for them only roughly. None of these numbers for the electrons counts as a value, since in r²SCAN+rVV10 another valley at the zone-boundary point k = (0, 1, 0), or a flat stretch of the band, lies within 0.05 eV of their edge, and the model leaves that out.", "Holes, at Γ: the conductivity mass is 0.52, and α uses ⟨√m⟩² = 0.79. Summed over the polar modes, α is 2.06, and with a mean phonon of 16 meV the length √(ħ/2mω) is 17.1 Å. The polaron is bound by 34.8 meV, and its mass is 0.99. With the band's anisotropy, the coupling is taken to add to the polaron's mass as α = 3.06 would in a round band. By direction and band, the masses run from about 0.20 to 2.8 or more, so one mass stands for them only roughly."]}, "run_times": {"this_property": ["r²SCAN+rVV10 finite-difference Γ-point phonons with their ground state (12 atoms, 48 k-points): 7.2 min on 4 vCPUs (Intel Xeon Platinum 8488C).", "r²SCAN DFPT permittivity and Born charges with their ground state (12 atoms, 48 k-points, 216-point k-mesh for the density and further k-points of its own for the field's response): 9.3 min on 4 vCPUs (Intel Xeon Platinum 8375C).", "r²SCAN+rVV10 single point with band energies (12 atoms, 24 k-points, bands at 56 k-points): 15 s on 16 vCPUs (AMD EPYC).", "r²SCAN+rVV10 single point with band energies, 3 runs (12 atoms, 24 k-points, bands at 4 k-points): 14 to 16 s each on 4 vCPUs (AMD EPYC), summing to 44 s.", "Together these used 73 vCPU-minutes."]}}